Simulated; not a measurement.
{"formula": "BaYCuCoO5", "space_group": "P4mm", "property": "band gap", "method": {"name": "HSE06, without phonons or spin–orbit coupling", "program": "dft", "known_error": "In our tests on 44 magnetic insulators of 3d metals, HSE06 missed the measured gap, mostly an edge of absorption, by 0.7 eV on average, and was usually too wide."}, "notes": ["Whether the gap is direct is judged in the zone of the magnetic cell, which is twice as large as the crystal's primitive cell and folds its bands.", "HSE06 can hold up moments and open a false gap in a compound that is really a metal, as many with one d electron or a mixed valence are.", "The remaining notes are on the crystal's structure and ground state.", "r²SCAN+U can choose the wrong magnetic order, or give one to a crystal that really has none."], "structure": {"cell": {"a": 3.866, "c": 7.622}, "sites": [["Ba", "1a", 0, 0, 0], ["Y", "1a", 0, 0, 0.4782], ["Cu", "1b", 0.5, 0.5, 0.2634], ["Co", "1b", 0.5, 0.5, 0.7228], ["O", "1b", 0.5, 0.5, 0.9567], ["O", "2c", 0.5, 0, 0.2835], ["O", "2c", 0.5, 0, 0.6543]], "relaxed_in": "r²SCAN+U (U = 2.3 eV on Co)", "starting_structure": "a calculated one from the Alexandria database"}, "values": {"band_gap_eV": 2.48, "gap_type": "indirect", "least_direct_gap_eV": 2.63, "sizes_of_the_largest_moments_within_atomic_spheres_μB": {"Co": 2.81, "Cu": 0.68, "O": 0.32}}, "ground_state": {"method": "r²SCAN+U", "program": "dft", "energy_above_hull_meV_per_atom": 0, "band_gap_eV": 0.43, "magnetic_order": "antiferromagnetic"}, "run_times": {"this_property": ["HSE06 single point with band energies (18 atoms, 32 k-points, bands at 3 k-points, spin-polarised): 92 s on 16 vCPUs (AMD EPYC)."]}}